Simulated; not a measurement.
{"formula": "KLa2AgS4", "space_group": "Cmcm", "property": "electric field gradients and quadrupole couplings", "method": {"name": "r²SCAN+rVV10", "program": "dft", "known_error": "In our tests on 74 crystals, 83 quadrupole couplings of various elements lay typically 10% from the measured ones, and within 25% four times in five, though small ones can be far off."}, "notes": ["The gradients are for atoms at rest. Vzz is the tensor's principal value of largest size. A coupling is the size of eQVzz/h, for the isotope's tabulated quadrupole moment Q (Stone, IAEA, INDC(NDS)-0833, 2021). A site's number counts its element's sites in the structure's order.", "The remaining notes are on the crystal's structure and ground state.", "r²SCAN+rVV10 puts Cu's and Ag's filled d levels too high, so such a compound's gap is typically 0.6 to 1.1 eV too narrow, and can close."], "caution": "Some of these results are doubtful; see the notes after them.", "values": {"sites": {"K": {"Vzz_1e21_V_per_m2": 0.64, "asymmetry": 0.55, "isotope": "39K", "quadrupole_coupling_size_MHz": 0.928, "highest_NQR_line_MHz": 0.487}, "Ag": {"Vzz_1e21_V_per_m2": 2.69, "asymmetry": 0.96}, "La": {"Vzz_1e21_V_per_m2": 3.15, "asymmetry": 0.27, "Vzz_axis": "at 51° to its shortest bond (to S)", "isotope": "139La", "quadrupole_coupling_size_MHz": 15.7, "highest_NQR_line_MHz": 3.34}, "S1": {"Vzz_1e21_V_per_m2": 1.02, "asymmetry": 0.26, "isotope": "33S", "quadrupole_coupling_size_MHz": 1.72, "highest_NQR_line_MHz": 0.869}, "S2": {"Vzz_1e21_V_per_m2": 5.52, "asymmetry": 0.95, "isotope": "33S", "quadrupole_coupling_size_MHz": 9.27, "highest_NQR_line_MHz": 5.29}, "S3": {"Vzz_1e21_V_per_m2": 4.25, "asymmetry": 0.19, "isotope": "33S", "quadrupole_coupling_size_MHz": 7.13, "highest_NQR_line_MHz": 3.59}}}, "structure": {"cell": {"a": 4.219, "b": 13.938, "c": 14.466}, "sites": [["K", "4c", 0, 0.1135, 0.25], ["Ag", "4c", 0, 0.8413, 0.25], ["La", "8f", 0, 0.3674, 0.0644], ["S", "4a", 0, 0, 0], ["S", "4c", 0, 0.4434, 0.25], ["S", "8f", 0, 0.2653, 0.6086]], "relaxed_in": "r²SCAN+rVV10", "starting_structure": "a calculated one from the Alexandria database"}, "ground_state": {"method": "r²SCAN+rVV10", "program": "dft", "energy_above_hull_meV_per_atom": 19, "magnetic_order": "none"}, "notes_on_the_results": {"notes": ["Where the asymmetry is near 1, Vzz's sign and axis say little."]}, "run_times": {"this_property": ["r²SCAN+rVV10 single point with electric field gradients (16 atoms, 96 k-points): 16 s on 16 vCPUs (Intel Xeon)."]}}